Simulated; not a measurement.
{"formula": "Sc2TeSe2", "space_group": "Immm", "property": "large polarons", "method": {"name": "r²SCAN+rVV10, by Fröhlich's model and Feynman's solution of it, from the band masses, the Born charges and the vibrations at Γ, with the response to a field in r²SCAN", "program": "dft", "known_error": "In our tests on six simple semiconductors and halides, the electrons' coupling lay within 20% of the value that follows from measurements in five (listed by Devreese, arXiv:cond-mat/0004497) and was half of it in CuCl (whose measured phonon we took from memory), and holes, edges of d or f bands and compounds of Pb, Bi or Po weren't tested."}, "notes": ["Spin–orbit coupling is left out. Where an edge is made of the levels of Te or Se, other than s levels, it can change that carrier's mass severalfold, and the other values change with the mass.", "Masses are in electron masses, at the polar phonons' energy from each band edge, and α is the Fröhlich coupling. The model leaves out short-range forces, which can trap a carrier whatever its α.", "Here k is in the reciprocal vectors of the cell that is given.", "The remaining notes are on the crystal's structure and ground state.", "Without spin–orbit coupling, a narrow gap in r²SCAN+rVV10 of a compound of Sb, Te, Hg or Tl can be too wide as well as too narrow.", "With spin–orbit coupling a gap in r²SCAN+rVV10 is usually too narrow, so it needn't be nearer the real one than the gap without."], "caution": "Some of these results are doubtful; see the notes after them.", "values": {"electron_frohlich_coupling": 0.804, "electron_polaron_binding_meV": 27, "electron_polaron_mass_m_e": 0.61, "hole_frohlich_coupling": 0.587, "hole_polaron_binding_meV": 20, "hole_polaron_mass_m_e": 0.28, "mean_longitudinal_polar_phonon_meV": 34}, "structure": {"cell": {"a": 3.96, "b": 5.354, "c": 12.522}, "sites": [["Sc", "4i", 0, 0, 0.1687], ["Te", "2b", 0, 0.5, 0.5], ["Se", "4j", 0.5, 0, 0.3142]], "relaxed_in": "r²SCAN+rVV10", "starting_structure": "a calculated one, made by putting other elements into a structure from the Materials Project or the Crystallography Open Database and relaxing it with the learned potential PET-OMat"}, "ground_state": {"method": "r²SCAN+rVV10", "program": "dft", "energy_above_hull_meV_per_atom": 33, "magnetic_order": "none"}, "notes_on_the_results": {"notes": ["ε∞ is 9.80 and ε₀ is 20.7, and 1/ε∞ − 1/ε₀, as a mean over directions, is 0.0536. The longitudinal polar modes that screen most lie at about 36 meV.", "Electrons, at a point near k = (0.31, 0, 1): the conductivity mass is 0.53, and α uses ⟨√m⟩² = 0.54. Summed over the polar modes, α is 0.80, and with a mean phonon of 34 meV the length √(ħ/2mω) is 14.5 Å. The polaron is bound by 27.3 meV, and its mass is 0.61. Another valley at the zone-boundary point k = (0.5, 0, 0.5), 0.06 eV further from the gap, is left out.", "Holes, at Γ: the conductivity mass is 0.25, and α uses ⟨√m⟩² = 0.28. Summed over the polar modes, α is 0.59, and with a mean phonon of 34 meV the length √(ħ/2mω) is 20.0 Å. The polaron is bound by 19.8 meV, and its mass is 0.28. With the band's anisotropy, the coupling is taken to add to the polaron's mass as α = 0.67 would in a round band. By direction and band, the masses run from about 0.13 to 0.50 or more, so one mass stands for them only roughly.", "With so narrow a calculated gap, ε∞ and a light band's mass can be far off, and the polarons' values with them."]}, "run_times": {"this_property": ["r²SCAN+rVV10 finite-difference Γ-point phonons with their ground state (5 atoms, 200 k-points): 27 s on 16 vCPUs (AMD EPYC).", "r²SCAN DFPT permittivity and Born charges with their ground state (5 atoms, 200 k-points, further k-points of its own for the field's response): 71 s on 4 vCPUs (Intel Xeon 6975P-C).", "r²SCAN+rVV10 single point with band energies, 6 runs (5 atoms, 200 k-points): from 8 s (bands at 10 k-points) to 14 s (bands at 99 k-points) on 4 vCPUs (AMD EPYC), summing to 62 s.", "Together these used 16 vCPU-minutes."]}}